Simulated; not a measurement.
{"material": "AuPb₂ on 6H-SiC(0001)", "family": "contacts to silicon carbide", "design": {"semiconductor": "6H-SiC", "face": "(0001)", "contact": "AuPb2"}, "name": "AuPb₂ on 6H-SiC(0001)", "semiconductor": "6H-SiC", "semiconductor_face": "(0001)", "contact": "AuPb2", "contact_structure": "relaxed from COD 9009123", "contact_space_group": "I4/mcm", "spin": "none, so any magnetic order is left out", "terminating_element": null, "segregated_element": null, "method": "Periodic cells of alternating semiconductor and contact, each with two interfaces and its own orientation of the contact, which takes the strain. The learned potential PET-MAD chose each cell's endings and arrangement. Our DFT code then relaxed all but the semiconductor's middle in r²SCAN (PAW, 480 eV). A barrier joins r²SCAN's Fermi level to the bulk's HSE06 band edges through the electrostatic potential in that middle, with spin–orbit coupling in the valence edge. It is the named face's, and the interface energy is the mean of that face's and the opposite one's. The interface energy is against the bulk semiconductor and the strained contact, whose strain energy is the learned potential's, at the chemical potentials given, which are in the middle of any range that is left free, and against the pure element for any added atoms. That with no reservoir has each cell at the potentials that favour it least, of those that the two crystals allow. A relaxation has settled once its forces are under 0.12 eV/Å and the next step promises under 0.03 eV, or once they are under 0.35 eV/Å and two steps have gained under 0.03 eV.", "check_against_measurements": {"summary": "This method failed its comparison with measurements on such contacts. Against 8 published barriers of cleanly laid or reacted contacts on bare 6H-SiC, it was 0.39 eV off (root mean square), and 0.18 eV too high on average. Seven more, on oxygen-covered 3C-SiC, were 0.71 eV too low. Over all 15, the difference between two contacts was 0.51 eV off, which is worse than the 0.41 eV of predicting none, and had the right sign in only 12 of 23 pairs that differ by 0.2 eV or more. Most compounds, and interface energies, are unchecked. The calculated gaps are 0.11 to 0.14 eV under the measured ones in Hara's thesis (Kyoto University). So these values are this method's, and aren't known to be a real contact's.", "properties": {}}, "notes": ["with one cell, the barrier is that of the arrangement found, and another search could give a different one", "on this polar face the barrier is rough, as the potential's slope in the semiconductor's middle is followed in a straight line to the face", "every interface is clean and at 0 K; the search lets the outer 3 to 4 Å of each crystal mix, which for a reactive metal can take up most or all of the contact, as that may be only 11 Å thick", "the search is short and can miss the lowest arrangement, and the barriers have no image lowering or band bending", "the k-mesh is shifted to leave out the zone's centre, so states at a band's very edge aren't sampled; a negative barrier means that the Fermi level lies in the band, and its size is rough", "VASP supplied the band edges' small steps from the k-mesh to the true extrema, and the spin–orbit shift", "the search could add or remove outer atoms, so the element that meets the contact needn't be the one that usually ends this face"], "electron_barrier_eV": 1.31, "hole_barrier_eV": 1.6, "hse06_band_gap_eV": 2.91, "interface_energy_J_per_m2": 1.61, "interface_energy_with_no_reservoir_J_per_m2": 2.05, "values_are": "means over the cells", "cells_without_a_result": 0, "barrier_standard_error_eV": 0.27, "barrier_standard_error_is": "from the 0.27 eV by which such a contact's cells usually scatter", "chemical_potentials_against_the_elements_eV": {"Si": -0.36, "C": -0.36, "Au": -0.12, "Pb": -0.06}, "cells": [{"contact_face": "(110)", "contact_strains_percent": [6.9, 2.0], "area_angstrom2": 32.8, "formula": "C32Au9Pb12Si36", "electron_barrier_eV": 1.31, "hole_barrier_eV": 1.6, "interface_energy_J_per_m2": 1.61, "rough_electron_barrier_at_the_opposite_face_eV": 1.12, "k_mesh": [6, 6, 1], "largest_force_eV_per_angstrom": 0.065, "relaxation_settled": true, "thickest_mixed_layer_angstrom": 0.0, "contact_atoms": 21, "contact_atoms_over_3.6_angstrom_from_the_semiconductors": 14, "structure_from_the_learned_potential": {"lattice_angstrom": [[6.153, 0.0, 0.0], [-3.077, 5.329, 0.0], [0.315, -1.505, 38.956]], "species": ["Pb", "Pb", "Pb", "Au", "Au", "Si", "Si", "Si", "Si", "C", "C", "C", "C", "Si", "Si", "Si", "Si", "C", "C", "C", "C", "Si", "Si", "Si", "Si", "C", "C", "C", "C", "Si", "Si", "Si", "Si", "C", "C", "C", "C", "Si", "Si", "Si", "Si", "C", "C", "C", "C", "Si", "Si", "Si", "Si", "C", "C", "C", "C", "Si", "Si", "Si", "Si", "C", "C", "C", "C", "Si", "Si", "Si", "Si", "C", "C", "C", "C", "Si", "Si", "Si", "Si", "Au", "Au", "Au", "Pb", "Pb", "Pb", "Pb", "Au", "Au", "Pb", "Pb", "Pb", "Pb", "Au", "Au", "Pb"], "cartesian_positions_angstrom": [[3.009, 5.277, -13.772], [2.894, 1.66, -13.65], [-0.194, 3.431, -12.539], [4.77, 0.952, -11.149], [3.206, 3.648, -11.155], [2.784, 1.602, -9.759], [1.188, 4.237, -9.746], [0.343, 1.897, -9.72], [-1.262, 4.67, -9.721], [3.073, 1.774, -7.882], [1.526, 4.434, -7.876], [0.013, 1.777, -7.862], [-1.532, 4.452, -7.862], [-1.538, 2.665, -7.272], [3.068, 5.324, -7.264], [1.545, 2.667, -7.21], [3.081, 0.005, -7.209], [-0.005, -0.003, -5.359], [4.613, 2.663, -5.365], [3.077, 0.002, -5.331], [1.54, 2.665, -5.331], [1.54, 4.442, -4.709], [3.08, 1.778, -4.71], [-1.542, 4.439, -4.72], [-0.004, 1.774, -4.72], [1.538, 4.441, -2.831], [3.077, 1.776, -2.831], [-1.538, 4.441, -2.831], [0.0, 1.776, -2.831], [0.0, 3.553, -2.204], [1.538, 0.888, -2.204], [3.077, 3.553, -2.204], [4.615, 0.888, -2.204], [0.0, 3.553, -0.317], [1.538, 0.888, -0.317], [3.077, 3.553, -0.317], [4.615, 0.888, -0.317], [0.0, 0.0, 0.314], [4.615, 2.664, 0.314], [3.077, 0.0, 0.314], [1.538, 2.664, 0.314], [0.0, 0.0, 2.206], [4.615, 2.664, 2.206], [3.077, 0.0, 2.206], [1.538, 2.664, 2.206], [0.0, 3.553, 2.831], [1.538, 0.888, 2.831], [3.077, 3.553, 2.831], [4.615, 0.888, 2.831], [0.0, 3.554, 4.721], [1.538, 0.889, 4.721], [3.077, 3.553, 4.721], [4.615, 0.889, 4.721], [1.538, 4.442, 5.347], [3.076, 1.777, 5.347], [-1.538, 4.442, 5.347], [0.0, 1.777, 5.347], [3.077, 1.776, 7.238], [0.001, 1.777, 7.238], [-1.537, 4.442, 7.239], [1.538, 4.441, 7.238], [3.076, 5.328, 7.865], [4.614, 2.665, 7.865], [1.54, 2.666, 7.868], [0.001, 5.33, 7.872], [3.074, 5.327, 9.764], [4.611, 2.666, 9.764], [0.001, 5.331, 9.772], [1.541, 2.668, 9.768], [-0.0, 1.778, 10.379], [-1.538, 4.444, 10.408], [1.538, 4.443, 10.426], [3.077, 1.778, 10.426], [-1.542, 4.44, 12.814], [1.53, 4.444, 12.856], [3.075, 1.777, 12.857], [0.0, 1.773, 13.118], [3.132, 3.575, 15.309], [-0.055, 5.288, 15.318], [0.002, 1.801, 16.652], [3.069, 1.776, 17.709], [1.586, 4.488, 17.712], [-1.522, 4.444, 18.524], [1.45, 2.639, 20.114], [4.686, 0.957, 20.153], [-1.499, 4.511, 21.83], [1.515, 4.438, 22.682], [3.05, 1.844, 22.688], [-0.04, 1.791, 23.269]]}, "structure_relaxed_in_r2scan": {"lattice_angstrom": [[6.153, 0.0, 0.0], [-3.077, 5.329, 0.0], [0.202, -1.52, 38.94]], "species": ["Pb", "Pb", "Pb", "Au", "Au", "Si", "Si", "Si", "Si", "C", "C", "C", "C", "Si", "Si", "Si", "Si", "C", "C", "C", "C", "Si", "Si", "Si", "Si", "C", "C", "C", "C", "Si", "Si", "Si", "Si", "C", "C", "C", "C", "Si", "Si", "Si", "Si", "C", "C", "C", "C", "Si", "Si", "Si", "Si", "C", "C", "C", "C", "Si", "Si", "Si", "Si", "C", "C", "C", "C", "Si", "Si", "Si", "Si", "C", "C", "C", "C", "Si", "Si", "Si", "Si", "Au", "Au", "Au", "Pb", "Pb", "Pb", "Pb", "Au", "Au", "Pb", "Pb", "Pb", "Pb", "Au", "Au", "Pb"], "cartesian_positions_angstrom": [[3.039, 5.287, -13.825], [2.943, 1.656, -13.673], [-0.178, 3.459, -12.538], [4.766, 0.951, -11.14], [3.191, 3.664, -11.135], [2.744, 1.582, -9.761], [1.184, 4.241, -9.729], [0.325, 1.935, -9.725], [-1.246, 4.644, -9.723], [3.061, 1.768, -7.879], [1.523, 4.433, -7.864], [0.009, 1.779, -7.863], [-1.534, 4.448, -7.861], [-1.547, 2.661, -7.281], [3.067, 5.325, -7.268], [1.539, 2.665, -7.206], [3.076, 0.003, -7.206], [-0.005, -0.002, -5.359], [4.61, 2.662, -5.366], [3.076, 0.001, -5.327], [1.539, 2.664, -5.327], [1.54, 4.442, -4.713], [3.079, 1.778, -4.713], [-1.545, 4.437, -4.724], [-0.007, 1.773, -4.724], [1.538, 4.441, -2.831], [3.077, 1.776, -2.831], [-1.538, 4.441, -2.831], [0.0, 1.776, -2.831], [0.0, 3.553, -2.204], [1.538, 0.888, -2.204], [3.077, 3.553, -2.204], [4.615, 0.888, -2.204], [0.0, 3.553, -0.317], [1.538, 0.888, -0.317], [3.077, 3.553, -0.317], [4.615, 0.888, -0.317], [0.0, 0.0, 0.314], [4.615, 2.664, 0.314], [3.077, 0.0, 0.314], [1.538, 2.664, 0.314], [0.0, 0.0, 2.206], [4.615, 2.664, 2.206], [3.077, 0.0, 2.206], [1.538, 2.664, 2.206], [0.0, 3.553, 2.831], [1.538, 0.888, 2.831], [3.077, 3.553, 2.831], [4.615, 0.888, 2.831], [-0.0, 3.553, 4.719], [1.538, 0.888, 4.719], [3.077, 3.553, 4.719], [4.615, 0.888, 4.719], [1.538, 4.441, 5.349], [3.076, 1.776, 5.349], [-1.538, 4.441, 5.349], [0.0, 1.776, 5.349], [3.077, 1.776, 7.238], [0.001, 1.776, 7.241], [-1.538, 4.441, 7.239], [1.538, 4.441, 7.238], [3.076, 5.327, 7.872], [4.614, 2.665, 7.872], [1.54, 2.666, 7.873], [0.001, 5.329, 7.873], [3.078, 5.325, 9.776], [4.615, 2.666, 9.774], [0.004, 5.329, 9.772], [1.545, 2.666, 9.775], [0.004, 1.776, 10.385], [-1.531, 4.442, 10.402], [1.538, 4.441, 10.419], [3.08, 1.773, 10.416], [-1.519, 4.442, 12.795], [1.547, 4.438, 12.83], [3.09, 1.763, 12.818], [0.014, 1.772, 13.14], [3.122, 3.55, 15.272], [-0.022, 5.324, 15.309], [0.021, 1.802, 16.597], [3.017, 1.777, 17.714], [1.647, 4.538, 17.666], [-1.496, 4.409, 18.446], [1.449, 2.71, 20.109], [4.687, 0.93, 20.153], [-1.518, 4.532, 21.794], [1.476, 4.422, 22.674], [3.061, 1.843, 22.631], [-0.059, 1.78, 23.252]]}}], "notes_on_the_results": {"notes": ["the search could add or remove atoms at the chemical potentials given, as if from a reservoir, and the interface energy includes what that gained; had the two crystals been their only source, with pure elements left over, the same cells would give 2.05 J/m², or less if those elements reacted in turn"]}, "run_times": ["structure search with the learned potential PET-MAD, 2 runs (89 to 172 atoms): 532 to 1,099 s each on 16 vCPUs (AMD EPYC).", "r²SCAN relaxation in our DFT code (89 atoms): 102 s on 16 vCPUs (Intel Xeon).", "r²SCAN single point in our DFT code (89 atoms): 334 s on 16 vCPUs (Intel Xeon)."]}